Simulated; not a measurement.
{"formula": "Li2CaHfF8", "space_group": "I-4", "property": "electronic permittivity and Born charges", "method": {"name": "HSE06 perturbation theory, with the ions held, on the structure from r²SCAN", "program": "our DFT code", "known_error": "In our tests of HSE06 on 19 crystals without moments, the electronic permittivity was typically 2% from the measured one, and at worst 35% too low."}, "notes": ["The indices and the reflectance, at normal incidence, hold well below the gap and above the vibrations, and the polarisability is by Clausius and Mossotti's relation. A single permittivity is a mean over directions, and the single index and the reflectance follow from the mean electronic permittivity. The principal indices are listed lowest first, and the birefringence is their spread.", "Tensors have x along a and y in the plane of a and b, and a Born tensor is that of the atom at its site's listed position, with a row for each direction of the field. An element's sites are numbered in the structure's order.", "The structure's stability wasn't tested in HSE06.", "The values leave out spin–orbit coupling.", "The remaining notes are on the crystal's structure and ground state.", "The gap of a halide in r²SCAN is typically 25 to 35% too narrow, by our tests."], "structure": {"cell": {"a": 5.089, "c": 10.495}, "sites": [["Li", "2a", 0, 0, 0], ["Li", "2c", 0, 0.5, 0.25], ["Ca", "2b", 0, 0, 0.5], ["Hf", "2d", 0, 0.5, 0.75], ["F", "8g", 0.1468, 0.2874, 0.9112], ["F", "8g", 0.1843, 0.7856, 0.3203]], "relaxed_in": "r²SCAN", "starting_structure": "a measured one from the Crystallography Open Database"}, "values": {"electronic_permittivity": 2.17, "refractive_index": 1.47, "principal_refractive_indices": [1.466, 1.466, 1.485], "birefringence": 0.019, "reflectance_below_the_gap": 0.036, "electronic_polarisability_Å3_per_formula_unit": 9.09, "electronic_permittivity_tensor": [[2.15, 0, 0], [0, 2.15, 0], [0, 0, 2.2]], "born_charges_e": [{"site": "Li1", "mean": 1.11, "tensor": [[1.1, -0.03, 0], [0.03, 1.1, 0], [0, 0, 1.12]]}, {"site": "Li2", "mean": 1.12, "tensor": [[1.24, 0.05, 0], [-0.05, 1.24, 0], [0, 0, 0.87]]}, {"site": "Ca", "mean": 2.37, "tensor": [[2.24, -0.01, 0], [0.01, 2.24, 0], [0, 0, 2.62]]}, {"site": "Hf", "mean": 4.42, "tensor": [[4.34, -0.02, 0], [0.02, 4.34, 0], [0, 0, 4.58]]}, {"site": "F1", "mean": -1.13, "tensor": [[-1.05, 0.02, -0.33], [0, -1.02, 0.32], [-0.29, 0.29, -1.31]]}, {"site": "F2", "mean": -1.13, "tensor": [[-1.35, -0.33, 0.33], [-0.32, -1.04, 0.03], [0.31, 0.06, -0.99]]}]}, "ground_state": {"method": "r²SCAN", "program": "our DFT code", "energy_above_hull_meV_per_atom": 0, "magnetic_order": "none"}, "repeats": [{"of": "the electrons' response", "report": ["VASP calculated the response to a field from finite fields in HSE06, on the structure from r²SCAN.", "Electronic permittivity ε∞, with the ions held: 2.15 in the plane of a and b and 2.21 along c, with a mean of 2.17. Well below the gap and above the vibrations, the mean gives a refractive index of 1.472, and the birefringence is 0.019, with the higher index for a field along c.", "Born charges in e, as means over directions: Li1 +1.12, Li2 +1.14 (principal values +0.89, +1.26 and +1.26), Ca +2.35, Hf +4.43, F1 −1.13 (principal values −1.65, −1.02 and −0.72), F2 −1.13 (principal values −1.70, −0.97 and −0.72).", "VASP's response to a field is on a fixed k-mesh, and unlike our DFT code's has no test of its own error. We set its finite fields up to 2.5 times as strong as those from which VASP warns of tunnelling."]}], "run_times": {"this_property": ["Our DFT code, HSE06 single point (12 atoms, 16 k-points): 6 s on 16 vCPUs (AMD EPYC).", "Our DFT code, HSE06 DFPT permittivity and Born charges with their ground state (12 atoms, 16 k-points, further k-points of its own for the field's response): 22 s on 16 vCPUs (AMD EPYC).", "Together these used 7.5 vCPU-minutes."]}}